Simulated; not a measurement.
{"formula": "Ni3FeSe4", "space_group": "P-43m", "property": "electronic permittivity and Born charges", "method": {"name": "HSE06 perturbation theory, with the ions held, on the structure from r²SCAN", "program": "dft", "known_error": "In our tests of HSE06 on 15 magnetic insulators, beside four in which it gave no value or didn't finish, the electronic permittivity was typically 6% from the measured one, and no crystal's mean error was much over 10%, except in two compounds of Eu, whose values were 20 and 51% too high."}, "notes": ["HSE06, or a U, can also open a gap in a crystal that is really a metal, and an insulator's response then doesn't apply to it.", "The remaining notes are on the crystal's structure and ground state.", "Without a U, r²SCAN can turn an insulating sulfide or selenide with moments into a metal, as r²SCAN did GaV₄S₈ in our tests, though most such metals had no gap in HSE06 either.", "r²SCAN can give a metal moments that are too large, or that the real one lacks, and can choose the wrong order."], "caution": "Some of these results are doubtful; see the notes after them.", "structure": {"cell": {"a": 5.376}, "sites": [["Ni", "3c", 0, 0.5, 0.5], ["Fe", "1b", 0.5, 0.5, 0.5], ["Se", "4e", 0.2481, 0.2481, 0.2481]], "relaxed_in": "r²SCAN", "starting_structure": "a calculated one from the Open Quantum Materials Database"}, "values": {"electronic_permittivity": null, "refractive_index": null, "principal_refractive_indices": null, "birefringence": null, "reflectance_below_the_gap": null, "electronic_polarisability_Å3_per_formula_unit": null, "electronic_permittivity_tensor": null, "born_charges_e": null}, "ground_state": {"method": "r²SCAN", "program": "dft", "energy_above_hull_meV_per_atom": 37, "magnetic_order": "ferrimagnetic"}, "notes_on_the_results": {"notes": ["No permittivity is given. In HSE06 this magnet came out with no gap, or almost none. Its states weren't searched in that functional, so that needn't be the lowest.", "The crystal has no gap in r²SCAN, and a separate run found one of 0.05 eV in HSE06. That gap is from a start with the d or f orbitals filled another way, which ends 35 meV per atom below the usual start, with no atom moved. A run from such a start needn't keep the magnetic order."]}, "run_times": {"this_property": ["HSE06 single point (8 atoms, 54 k-points, spin-polarised): 31 s on 16 vCPUs (Intel Xeon)."]}}